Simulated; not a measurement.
{"formula": "Sr6Ag2In", "space_group": "Immm", "property": "plasma frequency and Fermi velocity", "method": {"name": "r²SCAN", "program": "The DFT code and BoltzTraP2 26.3.1", "known_error": "In our tests on 28 metals, its plasma frequencies missed the measured ones by 13% in the median and were mostly too high, most of all in the magnets Fe and FeSn, at 1.7 and 2.6 times the measured."}, "notes": ["BoltzTraP2 interpolated the bands from 2744 irreducible k-points. The sums over the Fermi surface are at 300 K, without spin–orbit coupling. The plasma frequency is Drude's, unscreened. All electrons are taken to have one mean free path λ, which isn't calculated. Correlations that make electrons heavier are left out."], "structure": {"cell": {"a": 10.525, "b": 11.201, "c": 11.745}, "sites": [["Sr", "8l", 0, 0.3146, 0.2454], ["Sr", "8m", 0.1928, 0, 0.1641], ["Sr", "8n", 0.2805, 0.3225, 0], ["Ag", "4g", 0, 0.1742, 0], ["Ag", "4i", 0, 0, 0.3792], ["In", "2b", 0, 0.5, 0.5], ["In", "2d", 0.5, 0, 0.5]], "relaxed_in": "r²SCAN", "starting_structure": "a calculated one from the Alexandria database"}, "values": {"plasma_frequency_eV": 1.86, "rms_fermi_velocity_1e5_m_per_s": 2.79, "resistivity_times_mean_free_path_1e-16_ohm_m2": 43.6, "lowest_plasma_frequency_eV": 1.5, "highest_plasma_frequency_eV": 2.32, "resistivity_times_mean_free_path_along_best_axis_1e-16_ohm_m2": 30.8, "resistivity_times_mean_free_path_along_worst_axis_1e-16_ohm_m2": 59.2}, "ground_state": {"method": "r²SCAN", "program": "dft", "energy_above_hull_meV_per_atom": 27, "magnetic_order": "none"}, "notes_on_the_results": {"notes": ["The plasma frequency is 2.32 eV along b, 1.66 along c and 1.50 along a, with a root mean square of 1.86. On their own k-mesh, these sums have 0.66 states per eV and atom at the Fermi level.", "The resistivity times λ is 30.8 × 10⁻¹⁶ Ω m² along b, 51.3 along c and 59.2 along a, with a harmonic mean of 43.6."]}, "run_times": {"this_property": ["r²SCAN single point with band energies, 17 runs (18 atoms, 72 k-points): from 10 s (bands at 25 k-points) to 3.3 min (bands at 457 k-points) on 16 vCPUs, summing to 24 min.", "BoltzTraP2, band interpolation and Boltzmann transport, 6 runs (18 atoms): from 2 s (11 bands, 145 irreducible k-points) to 54 s (11 bands, 2,744 irreducible k-points) on 4 vCPUs (AMD EPYC), summing to 73 s.", "Together these used 6.6 vCPU-hours."]}}